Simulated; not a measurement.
{"formula": "Ir2S3", "space_group": "Pbcn", "property": "the formation energy and the cohesive energy", "method": {"name": "the RPA on formation and cohesion, starting from the crystal as relaxed in r²SCAN", "program": "VASP 6.6.1", "as_run": ["VASP calculated the energy by the RPA, with exact exchange, on r²SCAN's orbitals, for the structure that r²SCAN relaxed, and moved no atom."], "by_quantity": ["formation energy, cohesive energy: RPA"], "in_general": "Exact exchange plus correlation in the random-phase approximation (RPA), on r²SCAN's orbitals, for the relaxed crystal, its elements and most free atoms, without vibrations. It takes metals and magnets. In our tests it missed 41 measured formation enthalpies by 0.05 eV per atom on average, and r²SCAN by 0.07. Twelve light insulators' cohesive energies were 0.1 to 0.4 eV per atom below the measurements in Goldzak et al. (2022). VASP gives the exchange and correlation energies. In a second check, our DFT code repeats them for the crystal and most elements, but no free atom. Our own scripts combine and extrapolate runs with several cutoffs, k-meshes, boxes and frozen cores.", "caveats": ["The error is judged from the changes with the k-mesh and from tests against a second program. The cohesive energy's error also has an allowance for the free atoms, which is largest, and partly a guess, for an open d shell. Both errors leave out the RPA's own error.", "The RPA's orbitals, r²SCAN's and not PBEsol's, were chosen here partly because they matched measured energies and volumes slightly better, in tests that may have included this crystal."]}, "notes": ["VASP calculated the energy by the RPA, with exact exchange, on r²SCAN's orbitals, for the structure that r²SCAN relaxed, and moved no atom.", "The error is judged from the changes with the k-mesh and from tests against a second program. The cohesive energy's error also has an allowance for the free atoms, which is largest, and partly a guess, for an open d shell. Both errors leave out the RPA's own error. Between two forms of one formula the elements cancel, which usually leaves an error of 0.01 to 0.025 eV per atom. The calculations went as far as 18 k-points for Ir₂S₃, with reduced cutoffs on the finest mesh."], "structure": {"cell": {"a": 8.502, "b": 6.027, "c": 6.167}, "sites": [["Ir", "8d", 0.1078, 0.2493, 0.0297], ["S", "4c", 0, 0.5452, 0.25], ["S", "8d", 0.1502, 0.1093, 0.391]], "relaxed_in": "r²SCAN", "starting_structure": "a calculated one from the Materials Project"}, "values": {"formation_energy_by_the_RPA_in_eV_per_atom": -0.44, "cohesive_energy_by_the_RPA_in_eV_per_atom": 4.98}, "notes_on_the_results": {"notes": ["Formation energy by the RPA: −0.44 ± 0.03 eV per atom, from fcc Ir (space group Fm-3m) and orthorhombic S₈ (space group Fddd), whose energies were found beforehand. That form of S is over our size limit for this set-up of the RPA, so its energy is taken as that of rhombohedral S₆ (space group R-3), less the 40 meV per atom by which r²SCAN+rVV10 puts that above it. Solid Ir and S are as r²SCAN+rVV10 relaxed them.", "r²SCAN itself gives a formation energy of −0.505 eV per atom.", "Cohesive energy by the RPA: 4.98 ± 0.11 eV per atom, from free atoms, without zero-point motion. For comparison, it gives 7.2 ± 0.3 for fcc Ir and 2.73 for orthorhombic S₈, in eV per atom.", "r²SCAN itself gives a cohesive energy of 5.13 eV per atom. On the same structure as the RPA, exact exchange alone gives 1.6 eV per atom. All of these leave out spin–orbit coupling, which lowers a free atom of Ir, whose shell is open. That alone would make a measured cohesive energy lower, by up to about 0.31 eV per atom."], "on_the_method": {"uncertainty_of_the_calculation": {"formation energy": "0.03 eV per atom", "cohesive energy": "0.11 eV per atom"}}}, "run_times": {"this_calculation": ["Choice of k-meshes: 1 s on 4 vCPUs (Intel Xeon).", "VASP, r²SCAN ground state, 4 runs (20 atoms): from 43 s (18 k-points) to 5.2 min (6×6×6 k-mesh) on 16 vCPUs (AMD EPYC), summing to 7.8 min.", "VASP, RPA@r²SCAN total energy with its ground state (20 atoms, 4 k-points, 400 eV cutoff, all bands, 267 eV response cutoff): 69 min on 32 vCPUs (AMD EPYC).", "VASP, RPA@r²SCAN total energy at reduced cutoffs with its ground state, 3 runs (20 atoms, 320 eV cutoff, bands to 220 eV, 150 eV response cutoff): from 12 min (4 k-points) to 53 min (18 k-points) on 32 vCPUs (AMD EPYC), summing to 1.8 h.", "Together these used 95 vCPU-hours."]}}